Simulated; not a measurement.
{"formula": "Cs2LaPuSe4", "space_group": "P2/m", "property": "effective masses", "method": {"name": "r²SCAN+rVV10 without spin–orbit coupling or phonons, as the bare bands' conductivity masses, averaged over each edge's carriers at 300 K", "program": "The DFT code and BoltzTraP2 26.3.1", "known_error": "We have no test on magnets or on bands as narrow as its electrons', whose masses depend strongly on the functional, and whose real carriers often hop as small polarons."}, "notes": ["A carrier's mass is the harmonic mean over directions.", "The distance to the next band is the least at one k-point, among the states within 0.1 eV of the edge.", "A density-of-states mass is that of one band with both spins which would hold as many carriers.", "The moments are held in their order, which a real crystal may have lost at 300 K. Another order, even of nearly the same energy, can halve or double a heavy mass.", "Values are capped at 50 mₑ. A heavier mass is only rough, and the interpolation's noise can make it far too light.", "In reality an actinide's 5f bands are much changed by spin–orbit coupling and by correlation, which are left out, so the figures for any edge that is made of them are only a rough guide.", "Coordinates of k are in the reciprocal axes of the conventional cell.", "The remaining notes are on the crystal's structure and ground state.", "A partly filled 5f shell has several states in r²SCAN, and a calculation can end in one that is up to 0.1 eV per atom above the lowest, with another gap and another ranking of the magnetic orders.", "r²SCAN puts the filled 5f levels of plutonium too high and the empty ones too low, so the real gap may be much wider than r²SCAN's.", "With spin–orbit coupling a gap in r²SCAN+rVV10 is usually too narrow, so it needn't be nearer the real one than the gap without.", "r²SCAN+rVV10 can choose the wrong magnetic order, or give one to a crystal that really has none."], "caution": "Some of these results are doubtful; see the notes after them.", "values": {"electron_mass_mₑ": 8.4, "electron_masses_by_direction_mₑ": {"along b": 3.1, "at 13° from [101]": 39, "at 5° from [10−1]": "over 50"}, "electron_density_of_states_mass_mₑ": 6.2, "effective_density_of_conduction_states_at_300_K_per_cm3": 3.8e+20, "conduction_bottom_at": "zone-boundary point k = (0, 0.5, 0.5)", "distance_to_the_next_conduction_band_of_its_spin_eV": 0.13, "distance_to_the_conduction_bottom_of_the_other_spin_eV": 0.71, "hole_mass_mₑ": 1.8, "hole_masses_by_direction_mₑ": {"along b": 0.81, "at 3° from a": 3.1, "at 3° from the normal to the ab plane": 10}, "hole_density_of_states_mass_mₑ": 1.7, "effective_density_of_valence_states_at_300_K_per_cm3": 5.6e+19, "valence_top_at": "Γ", "distance_to_the_next_valence_band_of_its_spin_eV": 0.03, "distance_to_the_valence_top_of_the_other_spin_eV": 1.15}, "structure": {"cell": {"a": 7.591, "b": 4.413, "c": 8.681, "beta": 107.05}, "sites": [["Cs", "1a", 0, 0, 0], ["Cs", "1e", 0.5, 0.5, 0], ["La", "1f", 0, 0.5, 0.5], ["Pu", "1g", 0.5, 0, 0.5], ["Se", "2m", 0.2366, 0, 0.6923], ["Se", "2n", 0.2772, 0.5, 0.3112]], "relaxed_in": "r²SCAN+rVV10", "starting_structure": "a calculated one from the Alexandria database"}, "ground_state": {"method": "r²SCAN+rVV10", "program": "dft", "energy_above_hull_meV_per_atom": 4, "magnetic_order": "ferromagnetic", "kind_of_order_is_decided_in_this_method": false}, "notes_on_the_results": {"notes": ["Electrons, whose edge lies at the zone-boundary point k = (0, 0.5, 0.5): 3.09 mₑ along b, 39.2 at 13° from [101] and 100 at 5° from [10−1], with a harmonic mean of 8.36. Their density-of-states mass, that of one band with both spins which would hold as many carriers as all their valleys do, is 6.16 mₑ. At the edge's own wavevector, the next band of its spin lies 0.16 eV higher. Among the states within 0.1 eV of the edge, that vertical distance falls to about 0.13 eV. The other spin's edge lies about 0.71 eV higher.", "HSE06 puts the conduction bottom at zone-boundary point k = (0.5, 0.5, −0.5), so the electrons' masses may differ from these.", "The gap of these bands, 0.73 eV, is well under HSE06's, 2.05, so their edges may be other states than the real ones, or have other shapes.", "The remaining notes are on the crystal's structure and ground state.", "The ground state's moments on plutonium are the spins alone, without the orbital moments that spin–orbit coupling brings. The real moments on plutonium, and their order, may be quite different, or they may vanish.", "The magnetic order is undecided, since the lowest states are too close to rank with confidence.", "The gap depends on the order: in r²SCAN+rVV10 and on the same k-points, another state, with opposed spins and no net moment, has a gap that is 0.06 eV wider."]}, "run_times": {"this_property": ["r²SCAN+rVV10 single point with band energies, 5 runs (8 atoms, 144 k-points, spin-polarised): from 30 s (bands at 63 k-points) to 2.0 min (bands at 258 k-points) on 16 vCPUs, summing to 6.7 min.", "BoltzTraP2, band interpolation and Boltzmann transport (8 atoms, 5 bands, 575 irreducible k-points): 7 s on 4 vCPUs (Intel Xeon).", "Together these used 1.8 vCPU-hours."]}}